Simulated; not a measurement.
{"formula": "Ca2Ni2In", "space_group": "Cmmm", "property": "orbital make-up of the electronic states", "method": {"name": "r²SCAN, with Löwdin's projections of the states", "program": "our DFT code", "known_error": "In our tests on 61 crystals, our DFT code and VASP agreed within 0.05 eV on a centre and 1 point on a share nine times in ten, but another choice of orbitals often changes a share by 10 to 60% of itself, and typically moves a centre by 0.1 eV, or by 0.3 for an early metal's d and 0.7 for a metal's p."}, "notes": ["Our DFT code projects the states on free atoms' orbitals, made orthogonal by Löwdin's method, and our own script averages over energy, so counts and shares are approximate.", "A shell's centre is the mean energy of the middle 80% of its filled states, over all its element's atoms, and its marks are the means around their 10% and 90% points. Its count includes its share of the bonds, so a formally empty shell has one too.", "Energies are from the Fermi level, and states are counted down to −12 eV, or −17 for In 5s and In 5p. A shell may have gaps between its marks, so its centre is a mean and needn't be a level. Weight in a distant band can pull a mark far out, and the centre too.", "Densities of states are of both spins, and are converged to about 5%, except beside narrow peaks and in dips. Those at the Fermi level are averaged over about 0.1 eV, so beside a steep edge they take in its tail.", "The rest of the states lies in shells that aren't named, such as most elements' outer s, or in no orbital, as between the atoms. Most metals' empty p shells aren't projected on, so their neighbours' counts and shares take in part of that weight.", "The empty d shell of Ca is projected on for the shares, and not for the counts.", "The d shell of Ca is wide enough to take in part of the neighbours' states, so its weight at the Fermi level can be too high.", "These states are calculated without spin–orbit coupling, which would split In 5p."], "caution": "The crystal's structure or ground state is in some doubt; see the notes after the results.", "values": {"filled_shells": {"Ni 3d": {"electrons_per_atom": 9.0, "centre_eV": -1.67, "lower_mark_eV": -2.6, "upper_mark_eV": -0.7}, "In 5s": {"electrons_per_atom": 1.6, "centre_eV": -5.46, "lower_mark_eV": -6.8, "upper_mark_eV": -2.3}, "In 5p": {"electrons_per_atom": 2.7, "centre_eV": -1.87, "lower_mark_eV": -4.2, "upper_mark_eV": -0.4}}, "states_at_the_fermi_level_per_eV_per_atom": 0.64, "mean_states_per_eV_per_atom_in_ranges_from_the_fermi_level": {"−1.5 to 0 eV": 1.34, "−0.3 to 0 eV": 0.64, "0 to 0.3 eV": 0.62, "0 to 1.5 eV": 0.6}, "shares_at_the_fermi_level_percent": {"Ni 3d": 48, "In 5p": 21, "Ca 3d": 16, "In 5s": 2, "the rest": 13}, "states_at_the_fermi_level_per_eV_per_atom_of_its_element": {"Ca 3d": 0.26, "Ni 3d": 0.77, "In 5s": 0.051, "In 5p": 0.67}}, "structure": {"cell": {"a": 3.89, "b": 13.334, "c": 4.123}, "sites": [["Ca", "4i", 0, 0.138, 0], ["Ni", "4j", 0, 0.2978, 0.5], ["In", "2c", 0.5, 0, 0.5]], "relaxed_in": "r²SCAN", "starting_structure": "a calculated one from the Alexandria database"}, "ground_state": {"method": "r²SCAN", "program": "our DFT code", "energy_above_hull_meV_per_atom": 72, "magnetic_order": "ferromagnetic", "kind_of_order_is_decided_in_this_method": false}, "notes_on_the_results": {"notes": ["Within 1.5 eV of the Fermi level the density of states, per eV and atom and averaged over about 0.1 eV, is highest (2.09) at −1.20 eV. It stays above half of that from −2.83 to −0.63 eV, which reaches beyond those 1.5 eV. Within 1.5 eV of the Fermi level it is lowest (0.54) at +1.05 eV.", "The remaining notes are on the crystal's structure and ground state.", "Another structure of this formula, one built by analogy with a form of Ca₂Pd₂In, in space group C2/c, lies 39 meV per atom below the crystal.", "DFT often gives a metal weak moments that the real one lacks, so this one's may not be real."]}, "run_times": {"this_property": ["Our DFT code, r²SCAN single point with density of states, 2 runs (5 atoms, 900 k-points, 5,184-point k-mesh for the density of states, spin-polarised): 64 to 71 s each on 16 vCPUs (Intel Xeon).", "Of these, the runs added for the analysis of the shells (methods run: r²SCAN) used 19 vCPU-minutes.", "Of these, the runs added for the analysis of the Fermi level (methods run: r²SCAN) used 17 vCPU-minutes.", "A calculation may also rest on runs that weren't added for it."]}}